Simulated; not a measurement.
{"formula": "Fe2(OH)3Cl", "space_group": "C2/m", "property": "band gap", "method": {"name": "HSE06, without phonons or spin–orbit coupling", "program": "dft", "known_error": "In our tests on 44 magnetic insulators of 3d metals, HSE06 missed the measured gap, mostly an edge of absorption, by 0.7 eV on average, and was usually too wide."}, "notes": ["The least direct gap is taken within one spin.", "Excitations within a partly filled d shell can absorb light far below this gap.", "Coordinates of k are in the reciprocal axes of the conventional cell.", "The remaining notes are on the crystal's structure and ground state.", "r²SCAN+U can choose the wrong magnetic order, or give one to a crystal that really has none.", "With a U, an order of the d orbitals can distort a crystal far more than it really does."], "values": {"band_gap_eV": 3.08, "gap_type": "between opposite spins", "valence_top_at": "zone-boundary point k = (0, 0, 0.5)", "conduction_bottom_at": "Γ", "least_direct_gap_eV": 3.19, "least_direct_gap_at": "Γ", "sizes_of_the_largest_moments_within_atomic_spheres_μB": {"Fe": 3.48}}, "structure": {"cell": {"a": 10.452, "b": 7.084, "c": 6.349, "beta": 119.04}, "sites": [["Fe", "2a", 0, 0, 0], ["Fe", "2c", 0, 0, 0.5], ["Fe", "4e", 0.25, 0.25, 0], ["O", "4i", 0.2275, 0, 0.1694], ["O", "8j", 0.0328, 0.1988, 0.7652], ["H", "4i", 0.2683, 0, 0.3423], ["H", "8j", 0.0342, 0.3035, 0.2747], ["Cl", "4i", 0.2888, 0, 0.7265]], "relaxed_in": "r²SCAN+U (U = 2.5 eV on Fe)", "starting_structure": "a calculated one from the Materials Cloud three-dimensional crystals database, as copied in the data set Massive Atomic Diversity"}, "ground_state": {"method": "r²SCAN+U", "program": "dft", "energy_above_hull_meV_per_atom": 0, "band_gap_eV": 2.57, "magnetic_order": "ferrimagnetic"}, "notes_on_the_results": {"notes": ["The valence top is in the spin of the negative moments, and the conduction bottom in the other.", "The remaining notes are on the crystal's structure and ground state.", "The crystal's relaxation began in space group R-3m with 18 atoms in the primitive cell, and didn't keep that symmetry.", "Its opposed Fe moments are equal, as in an antiferromagnet, and it counts as ferrimagnetic only because no symmetry relates their sites."]}, "run_times": {"this_property": ["HSE06 single point with band energies (18 atoms, 36 k-points, bands at 5 k-points, spin-polarised): 59 s on 16 vCPUs (AMD EPYC)."]}}